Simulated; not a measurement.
{"formula": "BiMg30MnO32", "space_group": "P4/mmm", "property": "orbital make-up of the electronic states", "method": {"name": "r²SCAN+U (U = 1.7 eV on Mn), with Löwdin's projections of the states", "program": "our DFT code", "known_error": "In our tests on eleven compounds of Cr to Ni, VASP's U, which acts on other orbitals than our DFT code's, gave the d states 1 to 9 points more of the valence edge, in one made the lowest empty state another band's, and moved the d states' centre up by up to 0.4 eV and the anion's p down by up to 0.6 in the five where those were compared, while another choice of orbitals often changes a share by 10 to 60% of itself."}, "notes": ["Our DFT code projects the states on free atoms' orbitals, made orthogonal by Löwdin's method, and our own script averages over energy, so counts and shares are approximate.", "A shell's centre is the mean energy of the middle 80% of its filled states, over all its element's atoms, and its marks are the means around their 10% and 90% points. Its count includes its share of the bonds, so a formally empty shell has one too.", "What a shell has below the lowest energy that is counted, as in the 2s bands of N, O and F, is left out, so its count can be short.", "Energies are from the valence-band top, and states are counted down to −12 eV, or −17 for Bi 6s. A shell may have gaps between its marks, so its centre is a mean and needn't be a level. Weight in a distant band can pull a mark far out, and the centre too.", "The U lowers the filled states of the shell that it acts on and raises the empty ones, so these figures depend on its size.", "The shares of the highest filled and the lowest empty state are means over any states that are degenerate with them. Those within 0.3 eV can differ, since a flatter band nearby can outweigh that state.", "These states are calculated without spin–orbit coupling, which would split Bi 6p, and could mix or swap the make-up of the band edges.", "The remaining notes are on the crystal's structure and ground state.", "The ground state's band edges weren't searched for again with spin–orbit coupling, so its gap with that may be too wide. The ground state's two gaps alone don't show whether spin–orbit coupling has inverted the bands.", "In our tests on oxides, the gap in r²SCAN with a U missed measured ones by 0.5 eV on average, and was about as often too wide as too narrow.", "With spin–orbit coupling a gap in r²SCAN+U is usually too narrow, unless the bands are inverted, so it needn't be nearer the real one than the gap without.", "r²SCAN+U can choose the wrong magnetic order, or give one to a crystal that really has none."], "caution": "Some of these results are doubtful; see the notes after them.", "structure": {"cell": {"a": 8.49, "c": 8.642}, "sites": [["Bi", "1a", 0, 0, 0], ["Mg", "1b", 0, 0, 0.5], ["Mg", "1d", 0.5, 0.5, 0.5], ["Mg", "2e", 0, 0.5, 0.5], ["Mg", "2f", 0, 0.5, 0], ["Mg", "4j", 0.2552, 0.2552, 0], ["Mg", "4k", 0.2507, 0.2507, 0.5], ["Mg", "8s", 0.2531, 0, 0.2574], ["Mg", "8t", 0.2493, 0.5, 0.2523], ["Mn", "1c", 0.5, 0.5, 0], ["O", "2g", 0, 0, 0.2844], ["O", "2h", 0.5, 0.5, 0.2573], ["O", "4i", 0, 0.5, 0.2538], ["O", "4l", 0.2705, 0, 0], ["O", "4m", 0.2564, 0, 0.5], ["O", "4n", 0.2465, 0.5, 0], ["O", "4o", 0.2507, 0.5, 0.5], ["O", "8r", 0.2503, 0.2503, 0.2492]], "relaxed_in": "r²SCAN+U (U = 1.7 eV on Mn)", "starting_structure": "a calculated one from the Materials Project"}, "values": {"filled_shells": {"Bi 6s": {"electrons_per_atom": 1.8, "centre_eV": -11.45, "lower_mark_eV": -13.9, "upper_mark_eV": -3.8}, "Bi 6p": {"electrons_per_atom": 2.0, "centre_eV": -6.31, "lower_mark_eV": -9.3, "upper_mark_eV": 0.0}, "Mn 3d": {"electrons_per_atom": 5.2, "centre_eV": -5.72, "lower_mark_eV": -8.5, "upper_mark_eV": -3.3}, "O 2p": {"electrons_per_atom": 5.5, "centre_eV": -6.81, "lower_mark_eV": -8.8, "upper_mark_eV": -5.5}}, "shares_within_0.3_eV_of_the_valence_band_top_percent": {"Bi 6p": 58, "O 2p": 29, "the rest": 14}, "shares_within_0.3_eV_of_the_conduction_band_bottom_percent": {"Bi 6p": 36, "O 2p": 18, "Mn 3d": 1, "the rest": 44}, "shares_of_the_highest_filled_state_percent": {"Bi 6p": 58, "O 2p": 29, "the rest": 13}, "shares_of_the_lowest_empty_state_percent": {"Bi 6s": 3, "O 2p": 2, "the rest": 95}}, "ground_state": {"method": "r²SCAN+U", "program": "our DFT code", "energy_above_hull_meV_per_atom": 103, "magnetic_order": "antiferromagnetic"}, "notes_on_the_results": {"notes": ["The rest of the states lies in shells that aren't named, such as most elements' outer s, or in no orbital, as between the atoms. At the conduction-band bottom it is so large that the named shells are a poor description. Most metals' empty p shells aren't projected on, so their neighbours' counts and shares take in part of that weight.", "The remaining notes are on the crystal's structure and ground state.", "The electrons with a U may settle in several states, and this is the lowest that a search found in this cell."]}, "run_times": {"this_property": ["Our DFT code, r²SCAN+U single point with density of states (128 atoms, 48 k-points, 196-point k-mesh for the density of states, spin-polarised): 12 min on 16 vCPUs (Intel Xeon)."]}}